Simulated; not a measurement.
{"formula": "C10H12Br4O", "space_group": "P2_1", "property": "electric field gradients and quadrupole couplings", "method": {"name": "r²SCAN+rVV10", "program": "dft", "known_error": "In our tests on 74 crystals, 83 quadrupole couplings of various elements lay typically 10% from the measured ones, and within 25% four times in five, though small ones can be far off."}, "notes": ["The gradients are for atoms at rest. Vzz is the tensor's principal value of largest size. A coupling is the size of eQVzz/h, for the isotope's tabulated quadrupole moment Q (Stone, IAEA, INDC(NDS)-0833, 2021). A site's number counts its element's sites in the structure's order.", "Our tests had no ²H. Where water or a CH₃, NH₃ or NH₄ group turns, a measured coupling is an average, and can be far smaller.", "The remaining notes are on the crystal's structure and ground state.", "In a crystal of molecules, the gap in r²SCAN+rVV10 was typically 35 to 45% narrower than by G₀W₀ in our tests."], "caution": "Some of these results are doubtful; see the notes after them.", "values": {"sites": {"C1": {"Vzz_1e21_V_per_m2": 3.66, "asymmetry": 0.17}, "C2": {"Vzz_1e21_V_per_m2": -1.23, "asymmetry": 0.82}, "C3": {"Vzz_1e21_V_per_m2": 1.57, "asymmetry": 0.47}, "C4": {"Vzz_1e21_V_per_m2": -1.12, "asymmetry": 0.92}, "C5": {"Vzz_1e21_V_per_m2": -4.62, "asymmetry": 0.65}, "C6": {"Vzz_1e21_V_per_m2": -0.86, "asymmetry": 0.89}, "C7": {"Vzz_1e21_V_per_m2": -1.2, "asymmetry": 0.63}, "C8": {"Vzz_1e21_V_per_m2": 1.03, "asymmetry": 0.21}, "C9": {"Vzz_1e21_V_per_m2": 2.48, "asymmetry": 0.85}, "C10": {"Vzz_1e21_V_per_m2": 1.28, "asymmetry": 0.22}, "H1": {"Vzz_1e21_V_per_m2": 2.81, "asymmetry": 0.01, "isotope": "2H", "quadrupole_coupling_size_MHz": 0.194, "highest_NQR_line_MHz": 0.146}, "H2": {"Vzz_1e21_V_per_m2": 2.77, "asymmetry": 0.02, "isotope": "2H", "quadrupole_coupling_size_MHz": 0.191, "highest_NQR_line_MHz": 0.144}, "H3": {"Vzz_1e21_V_per_m2": 2.76, "asymmetry": 0.01, "isotope": "2H", "quadrupole_coupling_size_MHz": 0.19, "highest_NQR_line_MHz": 0.143}, "H4": {"Vzz_1e21_V_per_m2": 2.81, "asymmetry": 0.04, "isotope": "2H", "quadrupole_coupling_size_MHz": 0.194, "highest_NQR_line_MHz": 0.147}, "H5": {"Vzz_1e21_V_per_m2": 2.8, "asymmetry": 0.03, "isotope": "2H", "quadrupole_coupling_size_MHz": 0.194, "highest_NQR_line_MHz": 0.147}, "H6": {"Vzz_1e21_V_per_m2": 2.8, "asymmetry": 0.04, "isotope": "2H", "quadrupole_coupling_size_MHz": 0.193, "highest_NQR_line_MHz": 0.147}, "H7": {"Vzz_1e21_V_per_m2": 2.87, "asymmetry": 0.05, "isotope": "2H", "quadrupole_coupling_size_MHz": 0.198, "highest_NQR_line_MHz": 0.151}, "H8": {"Vzz_1e21_V_per_m2": 2.81, "asymmetry": 0.02, "isotope": "2H", "quadrupole_coupling_size_MHz": 0.194, "highest_NQR_line_MHz": 0.146}, "H9": {"Vzz_1e21_V_per_m2": 2.67, "asymmetry": 0.03, "isotope": "2H", "quadrupole_coupling_size_MHz": 0.184, "highest_NQR_line_MHz": 0.14}, "H10": {"Vzz_1e21_V_per_m2": 4.01, "asymmetry": 0.14, "isotope": "2H", "quadrupole_coupling_size_MHz": 0.277, "highest_NQR_line_MHz": 0.218}, "H11": {"Vzz_1e21_V_per_m2": 2.76, "asymmetry": 0.03, "isotope": "2H", "quadrupole_coupling_size_MHz": 0.191, "highest_NQR_line_MHz": 0.144}, "H12": {"Vzz_1e21_V_per_m2": 2.81, "asymmetry": 0.05, "isotope": "2H", "quadrupole_coupling_size_MHz": 0.194, "highest_NQR_line_MHz": 0.148}, "O": {"Vzz_1e21_V_per_m2": 16.3, "asymmetry": 0.98, "isotope": "17O", "quadrupole_coupling_size_MHz": 10.1, "highest_NQR_line_MHz": 2.68}, "Br1": {"Vzz_1e21_V_per_m2": 78.5, "asymmetry": 0.07, "Vzz_axis": "towards a neighbouring C", "isotope": "79Br", "quadrupole_coupling_size_MHz": 586, "highest_NQR_line_MHz": 293}, "Br2": {"Vzz_1e21_V_per_m2": 79.6, "asymmetry": 0.08, "Vzz_axis": "towards a neighbouring C", "isotope": "79Br", "quadrupole_coupling_size_MHz": 594, "highest_NQR_line_MHz": 298}, "Br3": {"Vzz_1e21_V_per_m2": 74.8, "asymmetry": 0.09, "Vzz_axis": "towards a neighbouring C", "isotope": "79Br", "quadrupole_coupling_size_MHz": 558, "highest_NQR_line_MHz": 280}, "Br4": {"Vzz_1e21_V_per_m2": 77.9, "asymmetry": 0.08, "Vzz_axis": "towards a neighbouring C", "isotope": "79Br", "quadrupole_coupling_size_MHz": 582, "highest_NQR_line_MHz": 291}}}, "structure": {"cell": {"a": 8.777, "b": 7.578, "c": 9.447, "beta": 91.77}, "sites": [["C", "2a", 0.0099, 0, 0.1272], ["C", "2a", 0.1109, 0.0338, 0.3762], ["C", "2a", 0.1283, 0.0116, 0.2181], ["C", "2a", 0.1566, 0.2269, 0.4121], ["C", "2a", 0.2502, 0.9339, 0.4331], ["C", "2a", 0.299, 0.0228, 0.188], ["C", "2a", 0.3322, 0.2267, 0.3989], ["C", "2a", 0.3397, 0.186, 0.1001], ["C", "2a", 0.3667, 0.0401, 0.3441], ["C", "2a", 0.3664, 0.8646, 0.1099], ["H", "2a", 0.0018, 0.9934, 0.4162], ["H", "2a", 0.0978, 0.3173, 0.339], ["H", "2a", 0.1244, 0.2586, 0.5198], ["H", "2a", 0.3205, 0.1586, -0.0122], ["H", "2a", 0.2731, 0.3026, 0.1251], ["H", "2a", 0.3063, 0.8469, 0.0081], ["H", "2a", 0.3621, 0.7409, 0.1675], ["H", "2a", 0.3743, 0.3265, 0.3273], ["H", "2a", 0.3896, 0.2468, 0.5016], ["H", "2a", 0.4295, 0.5557, 0.5726], ["H", "2a", 0.4609, 0.215, 0.1174], ["H", "2a", 0.4854, 0.894, 0.0898], ["O", "2a", 0.4814, 0.4899, 0.6478], ["Br", "2a", 0.0269, 0.9985, 0.9283], ["Br", "2a", 0.1939, 0.4931, 0.813], ["Br", "2a", 0.2323, 0.6787, 0.3998], ["Br", "2a", 0.2845, 0.9583, 0.639]], "relaxed_in": "r²SCAN+rVV10", "starting_structure": "a measured one from the Crystallography Open Database"}, "ground_state": {"method": "r²SCAN+rVV10", "program": "dft", "energy_above_hull_meV_per_atom": 188, "magnetic_order": "none"}, "notes_on_the_results": {"notes": ["By Löwdin's projections, Br1's p orbital along the axis of Vzz holds 1.18 electrons, and the two across it 1.93 each on average; Br2's p orbital along the axis of Vzz holds 1.16 electrons, and the two across it 1.93 each on average; Br4's p orbital along the axis of Vzz holds 1.20 electrons, and the two across it 1.95 each on average. These counts move charge from anions to cations, so they compare only between sites with like neighbours, and to about 0.03 electron. In our tests such counts followed large changes of a gradient, but not always those of about 10%.", "Where the asymmetry is near 1, Vzz's sign and axis say little."]}, "run_times": {"this_property": ["r²SCAN+rVV10 single point with electric field gradients (54 atoms, 75 k-points): 42 s on 16 vCPUs (Intel Xeon).", "r²SCAN+rVV10 single point (54 atoms, 75 k-points): 31 s on 16 vCPUs (AMD EPYC).", "Together these used 19 vCPU-minutes."]}}